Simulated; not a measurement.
{"formula": "Mg2Pd5As", "space_group": "Pbam", "property": "Bader charges", "method": {"name": "r²SCAN, with Bader's analysis of the density", "program": "our DFT code", "known_error": "In our tests on over 100 crystals, our DFT code's and VASP's mean charges of an element differed by 0.01 e in the median, and by about 0.3 e at most, in perchlorates, where our DFT code's match a calculation with all the electrons."}, "notes": ["A Bader charge is not an oxidation state: in a salt it's usually smaller, and in an alloy it also counts how the atoms share the space.", "Our own script averages the atoms' charges, and gives any maximum of the density on a bond between two like atoms of a non-metal or metalloid to those atoms.", "Electrons between the atoms, as in an electride, count as an atom's unless the density has a maximum there."], "structure": {"cell": {"a": 5.495, "b": 10.674, "c": 4.129}, "sites": [["Mg", "4g", 0.1683, 0.1441, 0], ["Pd", "2b", 0, 0, 0.5], ["Pd", "4g", 0.1871, 0.3958, 0], ["Pd", "4h", 0.0731, 0.7382, 0.5], ["As", "2d", 0, 0.5, 0.5]], "relaxed_in": "r²SCAN", "starting_structure": "a calculated one from the Alexandria database"}, "values": {"mean_charges_e": {"Mg": 1.61, "Pd": -0.63, "As": -0.08}, "mean_basin_volumes_Å3": {"Mg": 5.3, "Pd": 18.9, "As": 15.9}}, "ground_state": {"method": "r²SCAN", "program": "our DFT code", "energy_above_hull_meV_per_atom": 0, "magnetic_order": "none"}, "run_times": {"this_property": ["Our DFT code, r²SCAN single point with Bader charges (16 atoms, 378 k-points): 31 s on 16 vCPUs (Intel Xeon)."]}}